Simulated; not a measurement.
{"formula": "ZrMo2O8", "space_group": "P-3m1", "property": "Seebeck coefficient against doping and temperature", "of": {"carriers": "holes"}, "method": {"name": "Boltzmann equation at a constant relaxation time, on HSE06's bands with spin–orbit coupling, as our own script fitted them to its levels and r²SCAN's", "program": "The DFT code and BoltzTraP2 26.3.1"}, "notes": ["BoltzTraP2 interpolated the bands from 93 k-points that symmetry leaves distinct, and misses further points near the edges by about 2 meV.", "Each mass is that of one parabolic band with as many holes and the same conductivity or Seebeck coefficient.", "The values without an axis are for grains of all orientations side by side.", "While one sign of carrier conducts, the coefficient depends on how the relaxation time changes with energy, and not on its length. The second set of values has scattering in proportion to the density of states, which in doped crystals missed measurements by more, nearly always falling short, and sometimes had the wrong sign.", "Doping only moves the Fermi level in the static crystal's bands, which is crude at 10²¹ per cm³. Phonon drag and polarons are left out, and whether the crystal can be so doped or so heated isn't calculated.", "The remaining notes are on the crystal's structure and ground state.", "In a wide-gap oxide of Ti, V, Nb, Ta, Mo or W, the gap in r²SCAN+rVV10 is typically 0 to 15% below the measured edge of absorption, by our tests."], "caution": "Some of these results are doubtful; see the notes after them.", "values": {"net_doping_per_cm3": [1e+18, 1e+19, 1e+20, 1e+21], "seebeck_coefficient_microvolt_per_K": {"300 K": [774, 575, 377, 184], "600 K": [843, 645, 446, 250], "900 K": [884, 686, 488, 290]}, "seebeck_coefficient_with_scattering_by_density_of_states_microvolt_per_K": {"300 K": [728, 530, 333, 147], "600 K": [812, 614, 416, 221], "900 K": [861, 662, 464, 268]}, "seebeck_coefficient_by_axis_microvolt_per_K": {"a": {"300 K": [773, 575, 377, 184], "600 K": [843, 645, 447, 250], "900 K": [886, 688, 490, 293]}, "c": {"300 K": [775, 576, 379, 185], "600 K": [843, 644, 446, 249], "900 K": [878, 680, 482, 284]}}, "conductivity_over_relaxation_time_1e18_per_ohm_m_s": {"300 K": [0.0078, 0.078, 0.77, 7.1], "600 K": [0.0054, 0.054, 0.54, 5.1], "900 K": [0.0042, 0.042, 0.42, 4.0]}, "conductivity_over_relaxation_time_by_axis_1e18_per_ohm_m_s": {"a": {"300 K": [0.0085, 0.085, 0.84, 7.7], "600 K": [0.0059, 0.059, 0.58, 5.6], "900 K": [0.0046, 0.046, 0.46, 4.4]}, "c": {"300 K": [0.0063, 0.063, 0.63, 5.8], "600 K": [0.0044, 0.044, 0.44, 4.2], "900 K": [0.0034, 0.034, 0.34, 3.3]}}, "fermi_level_below_the_valence_band_top_eV": {"300 K": [-0.18, -0.12, -0.06, 0.01], "600 K": [-0.41, -0.29, -0.17, -0.05], "900 K": [-0.66, -0.48, -0.3, -0.12]}, "conductivity_mass_in_electron_masses": {"300 K": [3.6, 3.6, 3.7, 4.0], "600 K": [5.2, 5.2, 5.3, 5.5], "900 K": [6.7, 6.7, 6.7, 7.0]}, "seebeck_mass_in_electron_masses": {"300 K": [8.8, 8.8, 8.7, 8.4], "600 K": [7.5, 7.5, 7.5, 7.3], "900 K": [6.9, 6.9, 6.9, 6.8]}, "highest_power_factor_over_relaxation_time_1e10_W_per_m_K2_s": {"300 K": 24, "600 K": 32, "900 K": 34}, "doping_at_that_power_factor_per_cm3": {"300 K": 1e+21, "600 K": 1e+21, "900 K": 1e+21}, "seebeck_coefficient_at_that_power_factor_microvolt_per_K": {"300 K": 184, "600 K": 250, "900 K": 290}, "gap_of_these_bands_eV": 4.58}, "structure": {"cell": {"a": 5.922, "c": 5.526}, "sites": [["Zr", "1a", 0, 0, 0], ["Mo", "2d", "1/3", "2/3", 0.3111], ["O", "2d", "1/3", "2/3", 0.6188], ["O", "6i", 0.1677, 0.8323, 0.2109]], "relaxed_in": "r²SCAN+rVV10", "starting_structure": "a calculated one from the Materials Project"}, "ground_state": {"method": "r²SCAN+rVV10", "program": "dft", "energy_above_hull_meV_per_atom": 33, "magnetic_order": "none"}, "notes_on_the_results": {"notes": ["The bands are r²SCAN's, corrected by a fit to HSE06's own levels at 46 k-points. Near the edges the fit misses a point that is left out of it by about 2 meV, on average.", "The bands have a gap of 4.58 eV, against a gap of 3.58 eV in r²SCAN with spin–orbit coupling.", "Within 0.3 eV of their top, the valence bands have maxima at a point near k = (0, 0.35, 0.18) (6 valleys), at Γ (one valley, 0.07 eV lower), at Γ (one valley, shared by 2 bands, 0.11 eV lower), at L (3 valleys, 0.21 eV lower) and further off at other points. Here k is in the reciprocal axes of the conventional cell. Valleys with a barrier of under 15 meV between them count as one.", "The highest power factor is sought among the dopings of 10¹⁷ to 10²¹ per cm³ that give the coefficient the carriers' own sign, and leave the Fermi level within 0.5 eV of the gap. At 300, 600 and 900 K it is still rising at one of those limits.", "The remaining notes are on the crystal's structure and ground state.", "The crystal lies 33 meV per atom above another structure of this formula, a measured one (COD 1540280) in space group C2/c."], "on_the_method": {"known_error": "In our only tests with gaps over 1 eV in r²SCAN, on three oxides and TiCoSb, whose gaps reach 2.2 eV, it fell short of all 14 measured coefficients, typically by a third."}}, "run_times": {"this_property": ["r²SCAN single point, 2 runs (11 atoms): 7 s (4×4×4 k-mesh) and 12 s (336 k-points) on 4 vCPUs (AMD EPYC).", "r²SCAN single point with band energies, 2 runs (11 atoms, 4×4×4 k-mesh): 9 s (bands at 52 k-points) and 10 s (bands at 15 k-points) on 4 vCPUs (AMD EPYC).", "r²SCAN+SOC single point with band energies, 2 runs (11 atoms, 4×4×4 k-mesh): 9 s (bands at 42 k-points) and 21 s (bands at 83 k-points) on 16 vCPUs (AMD EPYC).", "r²SCAN+SOC single point with band energies, 2 runs (11 atoms, 4×4×4 k-mesh): 14 s (bands at 7 k-points) and 17 s (bands at 8 k-points) on 4 vCPUs.", "Gaussian-process model of a hybrid's correction to the bands, 3 runs: 1 s each on 4 vCPUs (AMD EPYC), summing to 3 s.", "HSE06+SOC single point with band energies, 2 runs (11 atoms, 3×3×3 k-mesh, light settings): 86 s (bands at 17 k-points) and 1.7 min (bands at 22 k-points) on 16 vCPUs (AMD EPYC).", "BoltzTraP2, band interpolation and Boltzmann transport (11 atoms, 12 bands, 93 irreducible k-points): 4 s on 4 vCPUs (AMD EPYC).", "BoltzTraP2, band interpolation and search for valleys (11 atoms, 12 bands, 93 irreducible k-points): 3 s on 4 vCPUs (AMD EPYC).", "Together these used 63 vCPU-minutes."]}}